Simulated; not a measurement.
{"formula": "AlBO3", "space_group": "R-3c", "property": "large polarons", "method": {"name": "r²SCAN, by Fröhlich's model and Feynman's solution of it, from the band masses, the Born charges and the vibrations at Γ", "program": "dft", "known_error": "In our tests on six simple semiconductors and halides, the electrons' coupling lay within 20% of the value that follows from measurements in five (listed by Devreese, arXiv:cond-mat/0004497) and was half of it in CuCl (whose measured phonon we took from memory), and holes, edges of d or f bands and compounds of Pb, Bi or Po weren't tested."}, "notes": ["Masses are in electron masses, at the polar phonons' energy from each band edge, and α is the Fröhlich coupling. The model leaves out short-range forces, which can trap a carrier whatever its α.", "Here k is in the reciprocal vectors of the cell that is given.", "The remaining notes are on the crystal's structure and ground state.", "The gap in r²SCAN is typically 20 to 30% too narrow, by our tests."], "values": {"electron_frohlich_coupling": 2.4, "electron_polaron_binding_meV": 266, "electron_polaron_mass_m_e": 1.8, "hole_frohlich_coupling": 3.31, "hole_polaron_binding_meV": 370, "hole_polaron_mass_m_e": null, "mean_longitudinal_polar_phonon_meV": 107}, "structure": {"cell": {"a": 4.465, "c": 13.753}, "sites": [["Al", "6b", 0, 0, 0], ["B", "6a", 0, 0, 0.25], ["O", "18e", 0.3085, 0, 0.25]], "relaxed_in": "r²SCAN", "starting_structure": "a measured one from the Crystallography Open Database"}, "ground_state": {"method": "r²SCAN", "program": "dft", "energy_above_hull_meV_per_atom": 2, "magnetic_order": "none"}, "notes_on_the_results": {"notes": ["ε∞ is 3.04 and ε₀ is 8.16, and 1/ε∞ − 1/ε₀, as a mean over directions, is 0.207. The longitudinal polar modes that screen most lie between 70 and 179 meV.", "Electrons, at a point near k = (0.01, 0, 0.68): the conductivity mass is 1.1, and α uses ⟨√m⟩² = 1.0. Summed over the polar modes, α is 2.40, and with a mean phonon of 107 meV the length √(ħ/2mω) is 5.9 Å. That is only a few atomic spacings, so the model's values are rough, and the carrier may well trap itself and hop. The polaron is bound by 266 meV, and its mass is 1.8.", "Holes, at Γ: the conductivity mass is 2.1, and α uses ⟨√m⟩² = 1.9, over 2 bands. Summed over the polar modes, α is 3.31, and with a mean phonon of 107 meV the length √(ħ/2mω) is 4.3 Å. The polaron is bound by 370 meV, and its mass is 4.5. The bands' mixing, which is left out, would make the polaron heavier. By direction and band, the masses run from about 0.65 to 6.6 or more, so one mass stands for them only roughly. So heavy a carrier, with so short a length, may really be a small polaron, which this model doesn't describe. The band is no ellipsoid, and by a rough estimate its warping could change the polaron's mass by over a fifth. So the polaron's mass counts as no value.", "Each band within 0.12 eV of an edge is calculated out to 0.4 Å⁻¹ from it, and interpolated smoothly between the calculated directions. The conductivity mass is from the carriers' mean squared speed in those bands, by Boltzmann's weights. Their kT is set to two fifths of the phonons' energy, so that a parabolic band's current would be carried at that energy.", "For the coupling and the range of masses, a band is taken as a parabola in each direction, which understates α and the polaron's mass where it flattens further out. Where it doesn't reach the phonons' energy, the parabola is fitted where it comes nearest to that, and is rough. In the coupling, a split-off band counts by its Boltzmann factor at 300 K, or is left out if it's over 0.04 eV away and flat in some direction. A polaron's mass is the conductivity mass times the factor that Feynman's whole solution gives for the ellipsoid that best fits its band."]}, "run_times": {"this_property": ["r²SCAN DFPT Γ-point phonons, permittivity and Born charges with their ground state (10 atoms, 100 k-points, further k-points of its own for the field's response): 14 s on 4 vCPUs (AMD EPYC).", "r²SCAN single point with band energies, 3 runs (10 atoms, 100 k-points): from 5 s (bands at 1 k-point) to 9 s (bands at 197 k-points) on 4 vCPUs (AMD EPYC), summing to 20 s.", "Together these used 2.3 vCPU-minutes."]}}